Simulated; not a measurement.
{"formula": "Gd(C2O4)Cl·3H2O", "space_group": "P2_1/c", "property": "relaxed structure and formation energy", "method": {"name": "r²SCAN+rVV10", "program": "dft", "known_error": "On molecular and organic crystals with hydrogen in our tests, none with a Hubbard U, it put 14 formation energies 0.1 eV per atom below their measured enthalpies, and made volumes 5% too small, on average. Its competing phases and elements may have used any of our builds. Put on one zero, their energies agreed within 0.13 meV per atom in nine of ten, but about one magnetic run in fifty ended in another state."}, "notes": ["The hull is built from a list of measured and predicted phases of these elements, in the same method. Most of those were relaxed by a learned potential and then loosely by DFT, which in a few left the potential's cell as it was.", "The formation energy leaves out zero-point energy, which matters with so much hydrogen.", "A label such as H1 counts that element's sites, in the structure's order.", "Our list of phases has no other structure of this formula, so none was compared.", "The gap in r²SCAN+rVV10 is typically 20 to 30% too narrow, by our tests.", "r²SCAN+rVV10 can choose the wrong magnetic order, or give one to a crystal that really has none."], "caution": "Some of these results are doubtful; see the notes after them.", "structure": {"cell": {"a": 5.807, "b": 15.25, "c": 8.805, "beta": 114.96}, "sites": [["Gd", "4e", 0.193, 0.1072, 0.1726], ["H", "4e", 0.0412, 0.6139, 0.7016], ["H", "4e", 0.1141, 0.6307, 0.1141], ["H", "4e", 0.1607, 0.1646, 0.5013], ["H", "4e", 0.1882, 0.179, 0.8398], ["H", "4e", 0.2354, 0.7343, 0.3542], ["H", "4e", 0.2477, 0.7248, 0.5319], ["C", "4e", 0.3907, 0.5314, 0.4514], ["C", "4e", 0.4081, 0.5391, 0.964], ["O", "4e", 0.0595, 0.1332, 0.3976], ["O", "4e", 0.0799, 0.152, 0.8863], ["O", "4e", 0.1315, 0.721, 0.4134], ["O", "4e", 0.1973, 0.5256, 0.4811], ["O", "4e", 0.2416, 0.5306, 0.8159], ["O", "4e", 0.4195, 0.5825, 0.3506], ["O", "4e", 0.4381, 0.6039, 0.0567], ["Cl", "4e", 0.4386, 0.2267, 0.7244]], "relaxed_in": "r²SCAN+rVV10", "before_relaxation": {"source": "a calculated one from the Materials Project", "space_group": "P2_1/c", "cell": {"a": 5.94, "b": 16.316, "c": 8.919, "beta": 116.14}, "sites": [["Gd", "4e", 0.196, 0.1031, 0.1663], ["H", "4e", 0.0328, 0.6083, 0.7111], ["H", "4e", 0.0905, 0.6243, 0.1095], ["H", "4e", 0.1678, 0.1715, 0.4908], ["H", "4e", 0.1797, 0.1771, 0.8318], ["H", "4e", 0.253, 0.7033, 0.3726], ["H", "4e", 0.2557, 0.7161, 0.547], ["C", "4e", 0.3926, 0.5305, 0.4548], ["C", "4e", 0.4008, 0.5346, 0.9665], ["O", "4e", 0.0734, 0.1357, 0.3935], ["O", "4e", 0.0858, 0.1447, 0.8786], ["O", "4e", 0.1432, 0.7053, 0.4283], ["O", "4e", 0.2007, 0.5235, 0.4823], ["O", "4e", 0.2306, 0.5263, 0.8176], ["O", "4e", 0.422, 0.5824, 0.3604], ["O", "4e", 0.4222, 0.5935, 0.0634], ["Cl", "4e", 0.415, 0.2389, 0.7161]]}}, "values": {"formation_energy_eV_per_atom": -1.568, "energy_above_hull_meV_per_atom": 17, "cohesive_energy_eV_per_atom": 4.8, "band_gap_eV": 3.74, "gap_is_direct": false, "least_direct_gap_eV": 3.75, "density_g_per_cm3": 3.15, "volume_Å3_per_atom": 10.4, "magnetic_order": "ferromagnetic", "kind_of_order_is_decided_in_this_method": false, "net_moment_μB_per_formula_unit": 7.0, "dimensions_of_bonding": 2, "is_polar": false, "nearest_neighbours_Å": {"H–O": 0.97, "C–O": 1.24, "H–Cl": 2.15, "Gd–O": 2.37}, "neighbours": {"Gd": "8 O at 2.37 to 2.64 Å and 1 Cl at 2.85 Å [1 more O at 3.50 Å]", "H1": "1 O at 0.99 Å, facing 1 O at 1.73 Å (O–H···O 166°)", "H2": "1 O at 0.97 Å, facing 1 O at 2.18 Å (O–H···O 160°)", "H3, H4 and H6": "1 O at 0.97 to 0.98 Å, facing 1 Cl at 2.15 to 2.22 Å (O–H···Cl 168 to 174°)", "H5": "1 O at 0.97 Å, facing 1 Cl at 2.35 Å (O–H···Cl 166°)", "C1 and C2": "2 O at 1.24 to 1.26 Å (126° apart) and 1 C at 1.53 to 1.55 Å", "O1, O2 and O3": "2 H at 0.97 to 0.99 Å (105 to 108° apart) and 1 Gd at 2.42 to 2.45 Å", "O4": "1 C at 1.26 Å and 2 Gd at 2.43 and 2.64 Å", "O5, O6 and O7": "1 C at 1.24 to 1.26 Å and 1 Gd at 2.37 to 2.44 Å", "Cl": "3 H (1 at 2.15, 1 at 2.17 and 1 at 2.22 Å) (bonded to other atoms) and 1 Gd at 2.85 Å"}, "lowest_mixture_of_other_formulas": [{"formula": "GdCl3·6H2O", "space_group": "P2/c", "share_of_atoms": 0.431, "formation_energy_eV_per_atom": -1.407, "structure_is_from": "the Materials Project"}, {"formula": "Gd2(CO3)3", "space_group": "I2_13", "share_of_atoms": 0.275, "formation_energy_eV_per_atom": -2.431, "structure_is_by_analogy": true}, {"formula": "H2O", "space_group": "R-3", "share_of_atoms": 0.176, "formation_energy_eV_per_atom": -1.067, "structure_is_from": "the Materials Project"}, {"formula": "CO2", "space_group": "Pa-3", "share_of_atoms": 0.088, "formation_energy_eV_per_atom": -1.384, "structure_is_from": "the Materials Project"}, {"formula": "C", "share_of_atoms": 0.029}], "energy_above_that_mixture_meV_per_atom": 17}, "notes_on_the_results": {"notes": ["DFT reaches this structure both by itself and after a learned potential has taken the relaxation's first steps. No distortion of lower symmetry was looked for, except any that an order of spins or orbitals brings, so the crystal may be unstable against one.", "The lowest orders that were compared lie within 1 meV per magnetic atom of each other, so in this method the crystal would order only below about 10 K, if at all, unless other pairs of spins couple more strongly.", "Through its 8 O and 1 Cl, Gd shares an edge with 1 Gd. That count leaves out C.", "The strongest bonds, judged by their lengths, form layers, and the shortest contact between those is H–Cl at 2.15 Å. Between atoms other than H it is O–O at 3.08 Å.", "The formation energy is relative to ferromagnetic hcp Gd, H₂ molecules, graphite, O₂ molecules and Cl₂ molecules.", "The magnetic order is undecided, since the lowest states are too close to rank with confidence.", "The band gap runs from the top of the valence bands at Γ in the majority spin to the bottom of the conduction bands at the zone-boundary point k = (0.5, 0, 0) in the other. The least direct gap within one spin lies at Γ. Here k is in the reciprocal axes of the conventional cell."]}, "run_times": {"relaxation_and_ground_state": ["The learned potential PET-OMat, first guess at the structure, which DFT may not use (68 atoms): 32 s on 4 vCPUs (AMD EPYC).", "r²SCAN+rVV10 single point, 18 runs (spin-polarised): from 15 s (68 atoms, 12 k-points, light settings) to 33 s (136 atoms, 6 k-points, light settings) on 16 vCPUs (AMD EPYC), summing to 7.0 min.", "r²SCAN+rVV10 relaxation, 6 runs (68 atoms, spin-polarised): from 23 s (12 k-points, 2 steps) to 95 s (60 k-points, 2 steps) on 16 vCPUs (AMD EPYC), summing to 5.2 min.", "r²SCAN+rVV10 single point with band energies, 2 runs (68 atoms, 60 k-points, spin-polarised): 56 s (bands at 21 k-points) and 77 s (bands at 49 k-points) on 16 vCPUs (AMD EPYC).", "Together these used 3.9 vCPU-hours."]}}